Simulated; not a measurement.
{"formula": "RhAs3", "space_group": "Im-3", "property": "the elastic constants, and the bulk, shear and Young's moduli", "method": {"name": "small strains, starting from the crystal as relaxed in OFR2", "program": "VASP 6.6.1", "run_in": "OFR2", "as_run": ["VASP strained the relaxed crystal, in OFR2."], "in_general": "The cell is strained slightly along each independent direction, its atoms are relaxed, and the elastic constants are read from the stresses, in the ground state's own method and magnetic order. The moduli are Hill's means for a dense polycrystal at 0 K. They say how a perfect crystal gives at first, and nothing of when it yields or breaks. Our DFT code, VASP or ABINIT gives the forces and stresses, and our own scripts fit the constants to them. Outside our DFT code they also relax the atoms, and they correct VASP's stress for its cutoff."}, "notes": ["VASP strained the relaxed crystal, in OFR2."], "values": {"bulk_modulus_in_GPa": 136, "shear_modulus_in_GPa": 82, "Young's_modulus_in_GPa": 204}, "structure": {"cell": {"a": 8.467}, "sites": [["Rh", "8c", 0.25, 0.25, 0.25], ["As", "24g", 0, 0.1462, 0.3482]], "relaxed_in": "OFR2", "starting_structure": "a measured one from the Crystallography Open Database"}, "notes_on_the_results": {"notes": ["Elastic constants in GPa (atoms relaxed under strains of about 2%): C₁₁ = 255, C₁₂ = 76.2, C₄₄ = 77.0.", "A polycrystal, by Hill's mean: bulk modulus 136 GPa, shear modulus 81.7 GPa, Young's modulus 204 GPa, Poisson's ratio 0.25."]}, "run_times": {"this_calculation": ["The learned potential PET-OMat, finite-difference Hessian to precondition DFT's relaxation, 2 runs (16 atoms): 12 s each on 4 vCPUs (AMD EPYC).", "VASP, OFR2 relaxation in a fixed cell for the elastic constants, 2 runs (16 atoms, 8×8×8 k-mesh, 3 steps): 23 to 51 min each on 32 vCPUs.", "Together these used 40 vCPU-hours."]}}